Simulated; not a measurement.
{"formula": "Ru5RhGa6", "space_group": "Immm", "property": "relaxed structure and formation energy", "method": {"name": "r²SCAN", "program": "dft", "known_error": "On alloys and other crystals with few anions or none in our tests, it missed measured formation enthalpies by 0.05 eV per atom and volumes by 1.5% on average. Its competing phases and elements may have used any of our builds. Put on one zero, their energies agreed within 0.13 meV per atom in nine of ten, but about one magnetic run in fifty ended in another state."}, "notes": ["A learned potential took the relaxation's first steps, and DFT finished it. No distortion of lower symmetry was looked for, except any that an order of spins or orbitals brings, so the crystal may be unstable against one.", "The hull is built from a list of measured and predicted phases of these elements, in the same method. Most of those were relaxed by a learned potential and then loosely by DFT, which in a few left the potential's cell as it was.", "In our tests the cohesive energies of 22 transition metals missed by 0.4 eV per atom on average, and a compound carries its elements' errors in proportion.", "The states at the Fermi level are averaged over about 0.1 eV.", "A label such as Ru1 counts that element's sites, in the structure's order.", "The formation energy is relative to hcp Ru, fcc Rh and α-Ga.", "Our list of phases has no other structure of this formula, so none was compared."], "caution": "Some of these results are doubtful; see the notes after them.", "values": {"formation_energy_eV_per_atom": -0.409, "energy_above_hull_meV_per_atom": 3, "cohesive_energy_eV_per_atom": 4.91, "band_gap_eV": 0.0, "states_at_fermi_level_per_eV_per_atom": 0.76, "unenhanced_sommerfeld_coefficient_mJ_per_K2_per_mol_of_atoms": 1.78, "density_g_per_cm3": 10.54, "volume_Å3_per_atom": 13.47, "magnetic_order": "ferromagnetic", "kind_of_order_is_decided_in_this_method": false, "net_moment_μB_per_formula_unit": 0.47, "dimensions_of_bonding": 3, "is_polar": false, "nearest_neighbours_Å": {"Ru–Ga": 2.58, "Rh–Ga": 2.61}, "neighbours": {"Ru1": "8 Ga (4 at 2.59 and 4 at 2.60 Å), 2 Rh at 3.00 Å and 4 Ru at 3.00 Å", "Ru2": "8 Ga (2 at 2.58 and 6 at 2.60 Å), 2 Rh at 2.98 Å and 4 Ru (2 at 3.00 and 2 at 3.01 Å)", "Ru3": "8 Ga at 2.59 Å and 6 Ru (4 at 3.00 and 2 at 3.01 Å)", "Rh": "8 Ga at 2.61 Å and 6 Ru (4 at 2.98 and 2 at 3.00 Å)", "Ga1": "6 Ru (2 at 2.58 and 4 at 2.59 Å), 2 Rh at 2.61 Å and 6 Ga (1 at 2.97, 4 at 3.01 and 1 at 3.03 Å)", "Ga2": "7 Ru (3 at 2.59 and 4 at 2.60 Å), 1 Rh at 2.61 Å and 6 Ga (3 at 2.98 and 3 at 3.01 Å)"}, "lowest_mixture_of_other_formulas": [{"formula": "RuGa2", "space_group": "Fddd", "share_of_atoms": 0.5, "formation_energy_eV_per_atom": -0.439, "structure_is_from": "the Materials Project"}, {"formula": "RuRhGa2", "space_group": "Fm-3m", "share_of_atoms": 0.333, "formation_energy_eV_per_atom": -0.578, "structure_is_from": "the Materials Project"}, {"formula": "Ru", "share_of_atoms": 0.167}], "energy_above_that_mixture_meV_per_atom": 3}, "structure": {"cell": {"a": 4.242, "b": 5.996, "c": 12.716}, "sites": [["Ru", "2a", 0, 0, 0], ["Ru", "4i", 0, 0, 0.3353], ["Ru", "4j", 0.5, 0, 0.1672], ["Rh", "2d", 0.5, 0, 0.5], ["Ga", "4h", 0, 0.2527, 0.5], ["Ga", "8l", 0, 0.2486, 0.1674]], "relaxed_in": "r²SCAN", "before_relaxation": {"source": "a calculated one from the Alexandria database", "space_group": "Immm", "cell": {"a": 4.289, "b": 6.056, "c": 12.856}, "sites": [["Ru", "2a", 0, 0, 0], ["Ru", "4i", 0, 0, 0.3358], ["Ru", "4j", 0.5, 0, 0.1677], ["Rh", "2d", 0.5, 0, 0.5], ["Ga", "4h", 0, 0.2535, 0.5], ["Ga", "8l", 0, 0.2481, 0.1674]]}}, "notes_on_the_results": {"notes": ["The magnetic order is undecided, since the lowest states are too close to rank with confidence. DFT often gives a metal weak moments that the real one lacks, so this one's may not be real."]}, "run_times": {"relaxation_and_ground_state": ["The learned potential PET-MAD, first guess at the structure, which DFT may not use (12 atoms): 14 s on 4 vCPUs (AMD EPYC).", "r²SCAN single point, 6 runs (12 atoms): from 12 s (192 k-points, light settings) to 30 s (540 k-points) on 4 vCPUs (AMD EPYC), summing to 2.2 min.", "r²SCAN single point, 10 runs (spin-polarised): from 9 s (12 atoms, 288 k-points, light settings) to 3.0 min (24 atoms, 120 k-points, light settings) on 16 vCPUs, summing to 10 min.", "r²SCAN relaxation (12 atoms, 240 k-points, spin-polarised, 4 steps): 21 s on 16 vCPUs (AMD EPYC).", "r²SCAN single point with band energies (12 atoms, 540 k-points, bands at 210 k-points, spin-polarised): 34 s on 16 vCPUs (AMD EPYC).", "Together these used 3.1 vCPU-hours."]}}